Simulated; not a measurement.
{"formula": "Ga2Te5", "space_group": "Cmc2_1", "property": "Seebeck coefficient against doping and temperature", "of": {"carriers": "electrons"}, "method": {"name": "Boltzmann equation at a constant relaxation time, on r²SCAN's bands with spin–orbit coupling and without rVV10", "program": "The DFT code and BoltzTraP2 26.3.1", "known_error": "In our tests on 18 doped crystals with gaps under 1 eV in r²SCAN, it missed 76 measured coefficients by 24 μV/K in the median, and nine in ten by under 100. Our checks add no k-points between the lines that a note describes, so a value can occasionally be off by several times what they show, above all where many bands cross near an edge, as in a supercell."}, "notes": ["Each mass is that of one parabolic band with as many electrons and the same conductivity or Seebeck coefficient. Those are of the electrons alone, and count the undoped crystal's own among them.", "The values without an axis are for grains of all orientations side by side.", "While one sign of carrier conducts, the coefficient depends on how the relaxation time changes with energy, and not on its length. The second set of values has scattering in proportion to the density of states, which in doped crystals missed measurements by more, nearly always falling short, and sometimes had the wrong sign.", "The highest power factor is sought among the dopings of 10¹⁷ to 10²¹ per cm³ that give the coefficient the carriers' own sign, and leave the Fermi level within 0.5 eV of the gap.", "Doping only moves the Fermi level in the static crystal's bands, which is crude at 10²¹ per cm³. Phonon drag and polarons are left out, and whether the crystal can be so doped or so heated isn't calculated.", "The remaining notes are on the crystal's structure and ground state.", "Without spin–orbit coupling, a narrow gap in r²SCAN+rVV10 of a compound of Sb, Te, Hg or Tl can be too wide as well as too narrow."], "caution": "Some of these results are doubtful; see the notes after them.", "values": {"net_doping_per_cm3": [1e+18, 1e+19, 1e+20, 1e+21], "seebeck_coefficient_microvolt_per_K": {"300 K": [-544, -349, -164, -17], "600 K": [-615, -418, -222, -44], "900 K": [-332, -445, -257, -75]}, "seebeck_coefficient_with_scattering_by_density_of_states_microvolt_per_K": {"300 K": [-451, -261, -121, 8], "600 K": [-572, -376, -192, -10], "900 K": [-400, -414, -226, -32]}, "seebeck_coefficient_by_axis_microvolt_per_K": {"a": {"300 K": [-548, -352, -168, -18], "600 K": [-619, -421, -225, -40], "900 K": [-397, -447, -256, -64]}, "b": {"300 K": [-502, -310, -148, -7], "600 K": [-596, -401, -209, -43], "900 K": [-102, -427, -254, -99]}, "c": {"300 K": [-547, -349, -151, -18], "600 K": [-604, -408, -211, -72], "900 K": [-130, -441, -267, -130]}}, "conductivity_over_relaxation_time_1e18_per_ohm_m_s": {"300 K": [0.061, 0.61, 5.8, 36], "600 K": [0.052, 0.52, 5.0, 33], "900 K": [0.093, 0.45, 4.3, 30]}, "conductivity_over_relaxation_time_by_axis_1e18_per_ohm_m_s": {"a": {"300 K": [0.14, 1.4, 14, 91], "600 K": [0.13, 1.2, 12, 83], "900 K": [0.21, 1.1, 10, 72]}, "b": {"300 K": [0.014, 0.13, 1.0, 5.1], "600 K": [0.0093, 0.092, 0.85, 4.8], "900 K": [0.02, 0.076, 0.7, 4.7]}, "c": {"300 K": [0.027, 0.27, 2.6, 12], "600 K": [0.022, 0.21, 2.0, 12], "900 K": [0.046, 0.18, 1.7, 13]}}, "undoped_seebeck_coefficient_microvolt_per_K": {"600 K": -173, "900 K": -118}, "undoped_seebeck_coefficient_with_scattering_by_density_of_states_microvolt_per_K": {"600 K": -261, "900 K": -254}, "undoped_seebeck_coefficient_by_axis_microvolt_per_K": {"a": {"600 K": -314, "900 K": -221}, "b": {"600 K": 233, "900 K": 159}, "c": {"600 K": null, "900 K": 138}}, "undoped_conductivity_over_relaxation_time_1e18_per_ohm_m_s": {"600 K": 0.0026, "900 K": 0.077}, "undoped_conductivity_over_relaxation_time_by_axis_1e18_per_ohm_m_s": {"a": {"600 K": 0.0055, "900 K": 0.17}, "b": {"600 K": 0.00072, "900 K": 0.02}, "c": {"600 K": 0.0015, "900 K": 0.045}}, "undoped_carriers_of_each_sign_per_cm3": {"600 K": 3e+16, "900 K": 1.1e+18}, "fermi_level_above_the_conduction_band_bottom_eV": {"300 K": [-0.09, -0.03, 0.05, 0.25], "600 K": [-0.24, -0.12, 0.01, 0.24], "900 K": [-0.38, -0.24, -0.05, 0.22]}, "conductivity_mass_in_electron_masses": {"300 K": [0.46, 0.46, 0.49, 0.78], "600 K": [0.54, 0.54, 0.56, 0.85], "900 K": [0.64, 0.64, 0.66, 0.95]}, "seebeck_mass_in_electron_masses": {"300 K": [1.5, 1.5, 1.5, 0.58], "600 K": [1.3, 1.3, 1.2, 0.73], "900 K": [1.1, 1.1, 1.1, 0.87]}, "highest_power_factor_over_relaxation_time_1e10_W_per_m_K2_s": {"300 K": 16, "600 K": 26, "900 K": 33}, "doping_at_that_power_factor_per_cm3": {"300 K": 1e+20, "600 K": 2e+20, "900 K": 2e+20}, "seebeck_coefficient_at_that_power_factor_microvolt_per_K": {"300 K": -161, "600 K": -180, "900 K": -183}, "gap_of_these_bands_eV": 0.86}, "structure": {"cell": {"a": 4.163, "b": 16.073, "c": 13.551}, "sites": [["Ga", "4a", 0, 0.0042, 0], ["Ga", "4a", 0, 0.3868, 0.343], ["Te", "4a", 0, 0.014, 0.802], ["Te", "4a", 0, 0.1442, 0.5707], ["Te", "4a", 0, 0.239, 0.2692], ["Te", "4a", 0, 0.3083, 0.9193], ["Te", "4a", 0, 0.3969, 0.5416]], "relaxed_in": "r²SCAN+rVV10", "starting_structure": "a guess, made by putting other elements into another crystal's structure, and relaxing or resizing it with learned potentials"}, "ground_state": {"method": "r²SCAN+rVV10", "program": "dft", "energy_above_hull_meV_per_atom": 8, "magnetic_order": "none"}, "notes_on_the_results": {"notes": ["The undoped crystal's own electrons and holes change the coefficient by 10 μV/K or more up to 10¹⁹ per cm³ at 900 K, and the second set's often at heavier doping and lower temperature too. Those values hang on the gap, and on giving electrons and holes the same relaxation time. r²SCAN usually makes a gap too narrow.", "The bands have a gap of 0.86 eV, against a gap of 0.96 eV without spin–orbit coupling.", "The sums count the calculated bands' states within 1.2 eV of the band edges, with BoltzTraP2's limit on the Fermi function's argument (fd._FD_XMAX) set to 60. For the second set, our script finds the mean squared velocity at each energy in bins of 0.005 meV, on up to eight randomly shifted k-meshes.", "BoltzTraP2 interpolated the bands from 1,460 k-points that symmetry leaves distinct, and misses further points near the edges by about 2 meV. The crystal's lattice planes lie up to 13.6 Å apart, so each k-point near a band edge was put on a line of 16 across the zone, at right angles to those planes. As a check, the sums were repeated with lines of half as many, and with a Fourier series that is smoother from one line to the next, each time with other random shifts. That changes the given tables of Seebeck coefficients and conductivities by 5% or less, with a coefficient's size taken as at least 86 μV/K and at most 500. Any that it changes by over 5%, or doesn't give, is null, as is an axis's coefficient wherever its conductivity is. So is any mass or power factor that rests on one, or itself changes by over 10%, or whose best doping isn't settled.", "The undoped values hang on the gap, and the coefficient above all on the assumption that electrons and holes have the same relaxation time. At 600 K they hold only for a perfect crystal, since a real one's defects can outnumber so few carriers. At 300 K so few carriers cross the gap that they aren't given.", "The remaining notes are on the crystal's structure and ground state.", "The crystal lies 8 meV per atom above another structure of this formula, one from the Materials Project in space group I4/m."]}, "run_times": {"this_property": ["r²SCAN single point, 2 runs (14 atoms): 18 s (24 k-points) and 36 s (96 k-points) on 4 vCPUs (AMD EPYC).", "r²SCAN single point with band energies, 2 runs (14 atoms, 24 k-points): 16 s (bands at 34 k-points) and 19 s (bands at 52 k-points) on 16 vCPUs (AMD EPYC).", "r²SCAN+SOC single point with band energies, 5 runs (14 atoms, 24 k-points): from 35 s (bands at 28 k-points) to 1.9 min (bands at 117 k-points) on 16 vCPUs, summing to 7.3 min.", "r²SCAN+SOC single point with band energies, 6 runs (14 atoms, 24 k-points): from 3.0 min (bands at 162 k-points) to 5.2 min (bands at 163 k-points) on 16 vCPUs (Intel Xeon), summing to 21 min.", "BoltzTraP2, band interpolation and Boltzmann transport, 3 runs (14 atoms, 28 bands): from 45 s (1,460 irreducible k-points) to 50 s (856 irreducible k-points) on 4 vCPUs (AMD EPYC), summing to 2.4 min.", "Together these used 7.9 vCPU-hours."]}}